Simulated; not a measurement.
{"formula": "Cs2RbBi2Cl9", "space_group": "P321", "property": "refractive index and optical absorption", "method": {"name": "r²SCAN with spin–orbit coupling, by independent particles, with the shift that would give HSE06's gap without the coupling, and without excitons, local fields or phonons", "program": "dft", "known_error": "In our tests it missed 15 measured gaps of compounds of Tl, Pb or Bi by 0.4 eV on average, mostly too low, and eight refractive indices were 4% too high."}, "notes": ["Each transition is smeared by 0.1 eV, which limits how well an onset is placed.", "The remaining notes are on the crystal's structure and ground state.", "Without spin–orbit coupling, the gap in r²SCAN+rVV10 of a compound of Pb, Bi or Po can be far wider than the real one, as it is in PbTe and Bi₂Te₃.", "With spin–orbit coupling a gap in r²SCAN+rVV10 is usually too narrow, so it needn't be nearer the real one than the gap without."], "structure": {"cell": {"a": 7.523, "c": 9.361}, "sites": [["Cs", "2d", "1/3", "2/3", 0.3409], ["Rb", "1a", 0, 0, 0], ["Bi", "2d", "1/3", "2/3", 0.8105], ["Cl", "3e", 0.453, 0, 0], ["Cl", "6g", 0.152, 0.8204, 0.6632]], "relaxed_in": "r²SCAN+rVV10", "starting_structure": "a calculated one, made by putting other elements into a structure from the Materials Project or the Crystallography Open Database and relaxing it with the learned potential PET-OMat"}, "values": {"refractive_index_at_long_wavelengths": 1.93, "electronic_permittivity": 3.74, "refractive_index_at_589_nm": 2.04, "birefringence_at_long_wavelengths": 0.004, "birefringence_at_589_nm": 0.001, "abbe_number": 9.4, "onset_of_direct_absorption_at_1_per_μm_eV": 2.98, "onset_above_band_gap_eV": 0.14, "onset_of_direct_absorption_at_10_per_μm_eV": 3.16, "direct_absorption_at_589_nm_per_μm": 0, "efficiency_of_an_ideal_solar_cell_0.5_μm_thick_by_direct_absorption_percent": 4.5}, "ground_state": {"method": "r²SCAN+rVV10", "program": "dft", "energy_above_hull_meV_per_atom": 15, "magnetic_order": "none"}, "notes_on_the_results": {"notes": ["Every transition is moved up by 0.44 eV, which without the coupling would make the least direct gap 3.93 eV, as in HSE06. The coupling narrows r²SCAN's least direct gap by 0.95 eV, to 2.54 eV, which the shift makes 2.98 eV. It narrows r²SCAN's band gap by 1.09 eV, and the same change turns the 3.93 eV in HSE06 into 2.84 eV.", "All polarisations reach 1 per μm together, at 2.98 eV.", "Up to 10 eV, the mean ε₂, smoothed by 0.1 eV, has peaks of 1.9 at 3.7 eV, 4.2 at 5.2 eV, 2.5 at 6.9 eV and 3.5 at 9.5 eV.", "Sunlight (AM1.5G) offers 2.8 mA/cm² above the band gap of 2.84 eV, of which a film 500 nm thick on a mirror, with no reflection at its front, absorbs 1.9 by direct transitions. With only the radiative loss of a perfect absorber with that gap, a film's efficiency would be 4.5%.", "Without the coupling, by the same functional and shift, absorption would reach 1 per μm at 3.95 eV, which is 0.02 eV above its band gap of 3.93 eV; the spread between polarisations would be 0.17 eV; the index at 589 nm would be 1.96; the Abbe number would be 17.3; a film's efficiency would be 0.0%."]}, "run_times": {"this_property": ["r²SCAN single point, 2 runs (14 atoms): 14 s (18 k-points) and 27 s (100 k-points) on 4 vCPUs (Intel Xeon).", "r²SCAN single point with band energies, 2 runs (14 atoms, 18 k-points): 13 s (bands at 4 k-points) and 28 s (bands at 24 k-points) on 4 vCPUs (Intel Xeon).", "HSE06 single point with band energies (14 atoms, 18 k-points, bands at 2 k-points): 30 s on 16 vCPUs (Intel Xeon).", "r²SCAN+SOC single point with band energies (14 atoms, 18 k-points, with a search for the band edges over many further k-points): 20 s on 16 vCPUs (Intel Xeon).", "r²SCAN+SOC single point with independent-particle optics (14 atoms, 72 k-points, 1,944-point k-mesh for the optics, 280 bands): 21 min on 16 vCPUs (Intel Xeon).", "r²SCAN single point with independent-particle optics (14 atoms, 72 k-points, 1,944-point k-mesh for the optics, 140 bands): 2.3 min on 16 vCPUs (Intel Xeon).", "r²SCAN single point with independent-particle optics (14 atoms, 36 k-points, 140 bands, k·p interpolation between the k-points): 84 s on 4 vCPUs (Intel Xeon).", "Together these used 6.5 vCPU-hours."]}}